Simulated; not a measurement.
{"formula": "CaBeAsF", "space_group": "P4/nmm", "property": "relaxed structure and formation energy", "method": {"name": "r²SCAN", "program": "dft", "known_error": "On compounds other than oxides and halides in our tests, it missed measured formation enthalpies by 0.06 eV per atom and volumes by 1.6% on average. Its competing phases and elements may have used any of our builds. Put on one zero, their energies agreed within 0.13 meV per atom in nine of ten, but about one magnetic run in fifty ended in another state."}, "notes": ["A learned potential took the relaxation's first steps, and DFT finished it. No distortion of lower symmetry was looked for, except any that an order of spins or orbitals brings, so the crystal may be unstable against one.", "The hull is built from a list of measured and predicted phases of these elements, in the same method. Most of those were relaxed by a learned potential and then loosely by DFT, which in a few left the potential's cell as it was.", "The formation energy is relative to fcc Ca, hcp Be, black As (not its usual form) and F₂ molecules.", "Our list of phases has no other structure of this formula, so none was compared.", "The gap in r²SCAN is typically 20 to 30% too narrow, by our tests."], "values": {"formation_energy_eV_per_atom": -2.081, "energy_above_hull_meV_per_atom": 0, "cohesive_energy_eV_per_atom": 4.49, "band_gap_eV": 1.57, "gap_is_direct": true, "least_direct_gap_eV": 1.57, "density_g_per_cm3": 3.83, "volume_Å3_per_atom": 15.51, "magnetic_order": "none", "dimensions_of_bonding": 3, "is_polar": false, "nearest_neighbours_Å": {"Ca–F": 2.32, "Be–As": 2.33}, "neighbours": {"Ca": "4 F at 2.32 Å and 4 As at 3.14 Å [CaF₄As₄ square antiprism]", "Be": "4 As at 2.33 Å [BeAs₄ tetrahedron]", "As": "4 Be at 2.33 Å and 4 Ca at 3.14 Å", "F": "4 Ca at 2.32 Å"}, "shortest_distances_of_other_pairs_Å": {"Be–Be": 2.68, "Ca–Be": 3.53, "Ca–Ca": 3.78}, "lowest_mixture_of_other_formulas": [{"formula": "CaBe2As2", "space_group": "P-3m1", "share_of_atoms": 0.625, "formation_energy_eV_per_atom": -0.76, "structure_is_from": "the Materials Project"}, {"formula": "CaF2", "space_group": "Fm-3m", "share_of_atoms": 0.375, "formation_energy_eV_per_atom": -4.245, "structure_is_from": "the Materials Project"}], "energy_above_that_mixture_meV_per_atom": -14}, "structure": {"origin_choice": 2, "cell": {"a": 3.793, "c": 8.626}, "sites": [["Ca", "2c", 0.25, 0.25, 0.3457], ["Be", "2a", 0.75, 0.25, 0], ["As", "2c", 0.25, 0.25, 0.8436], ["F", "2b", 0.75, 0.25, 0.5]], "relaxed_in": "r²SCAN", "before_relaxation": {"source": "a calculated one, made by putting other elements into a structure from the Materials Project or the Crystallography Open Database and relaxing it with the learned potential PET-OMat", "space_group": "P4/nmm", "origin_choice": 2, "cell": {"a": 3.818, "c": 8.717}, "sites": [["Ca", "2c", 0.25, 0.25, 0.3439], ["Be", "2a", 0.75, 0.25, 0], ["As", "2c", 0.25, 0.25, 0.8447], ["F", "2b", 0.75, 0.25, 0.5]]}}, "notes_on_the_results": {"notes": ["Through its 4 As and 4 F, Ca shares faces with 4 Ca, edges with 4 Ca and 4 Be, and corners with 4 Ca and 8 Be. Through its 4 As, Be shares edges with 4 Ca and 4 Be, and corners with 8 Ca and 4 Be (Be–As–Be 109°).", "The relaxed crystal is itself among the listed phases, one from Alexandria.", "No moments survive from a start with parallel spins.", "The band gap is direct, at Γ."]}, "run_times": {"relaxation_and_ground_state": ["r²SCAN single point, 2 runs (8 atoms): 4 s (294 k-points) and 7 s (72 k-points, spin-polarised) on 4 vCPUs (AMD EPYC).", "r²SCAN relaxation (8 atoms, 72 k-points, 6 steps): 8 s on 4 vCPUs (AMD EPYC).", "r²SCAN single point with band energies, 6 runs (8 atoms, 72 k-points): from 3 s (bands at 4 k-points) to 9 s (bands at 69 k-points) on 4 vCPUs, summing to 29 s.", "Together these used 3.2 vCPU-minutes."]}}